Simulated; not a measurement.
{"formula": "Pb2AtBr3", "space_group": "P3m1", "property": "relaxed structure and formation energy", "method": {"name": "r²SCAN+rVV10", "program": "dft", "known_error": "On layered crystals in our tests, it missed measured formation enthalpies by 0.08 eV per atom and volumes by 1.9% on average."}, "notes": ["The values with spin–orbit coupling rest on a further run, with no atom moved. All the others leave it out. In our tests on four compounds of Pb, formation energies lay 0.12 eV per atom below measured enthalpies on average without the coupling, and 0.03 below with it.", "The hull is built from a list of measured and predicted phases of these elements, in the same method. Most of those were relaxed by a learned potential and then loosely by DFT, which in a few left the potential's cell as it was.", "A label such as Pb1 counts that element's sites, in the structure's order.", "Our list of phases has no other structure of this formula, so none was compared.", "Nearly all the compounds of At from which the hull is built are copies of like elements' compounds, so a missing competing phase is likelier than usual.", "Spin–orbit coupling, left out unless a result names it, is strong in At. In our r²SCAN tests it raised four astatides' formation energies by 0.2 eV per At atom, lowered KAtF₄'s by as much, and narrowed the astatides' gaps by up to 0.9 eV.", "Astatine has no stable isotope, so this crystal is radioactive.", "Its two gaps alone don't show whether spin–orbit coupling has inverted the bands.", "Without spin–orbit coupling, the gap in r²SCAN+rVV10 of a halide of Tl or Pb is typically about 10% too narrow.", "With spin–orbit coupling a gap in r²SCAN+rVV10 is usually too narrow, unless the bands are inverted, so it needn't be nearer the real one than the gap without."], "structure": {"cell": {"a": 4.476, "c": 25.837}, "sites": [["Pb", "1a", 0, 0, 0], ["Pb", "1a", 0, 0, 0.2642], ["Pb", "1b", "1/3", "2/3", 0.4992], ["Pb", "1b", "1/3", "2/3", 0.7634], ["At", "1a", 0, 0, 0.5786], ["At", "1c", "2/3", "1/3", 0.1848], ["Br", "1a", 0, 0, 0.8262], ["Br", "1b", "1/3", "2/3", 0.063], ["Br", "1b", "1/3", "2/3", 0.3265], ["Br", "1c", "2/3", "1/3", 0.4372], ["Br", "1c", "2/3", "1/3", 0.7005], ["Br", "1c", "2/3", "1/3", 0.9375]], "relaxed_in": "r²SCAN+rVV10", "before_relaxation": {"source": "a guess, made by putting other elements into another crystal's structure, with its cell estimated from like compounds, by learned potentials and a fit to DFT's volumes", "space_group": "P3m1", "cell": {"a": 4.527, "c": 27.706}, "sites": [["Pb", "1a", 0, 0, 0], ["Pb", "1a", 0, 0, 0.2707], ["Pb", "1b", "1/3", "2/3", 0.4957], ["Pb", "1b", "1/3", "2/3", 0.7664], ["At", "1a", 0, 0, 0.5715], ["At", "1c", "2/3", "1/3", 0.1947], ["Br", "1a", 0, 0, 0.8244], ["Br", "1b", "1/3", "2/3", 0.0587], ["Br", "1b", "1/3", "2/3", 0.3274], ["Br", "1c", "2/3", "1/3", 0.4389], ["Br", "1c", "2/3", "1/3", 0.7078], ["Br", "1c", "2/3", "1/3", 0.9421]]}}, "values": {"formation_energy_eV_per_atom": -0.899, "energy_above_hull_meV_per_atom": 34, "band_gap_eV": 2.08, "gap_is_direct": false, "least_direct_gap_eV": 2.14, "density_g_per_cm3": 6.4, "volume_Å3_per_atom": 37.36, "magnetic_order": "none", "formation_energy_with_spin_orbit_eV_per_atom": -0.79, "band_gap_with_spin_orbit_eV": 0.81, "least_direct_gap_with_spin_orbit_eV": 0.81, "dimensions_of_bonding": 2, "is_polar": true, "nearest_neighbours_Å": {"Pb–Br": 3.04, "Pb–At": 3.3}, "neighbours": {"Pb1 and Pb4": "6 Br at 3.05 Å [PbBr₆ octahedron, angles 86 to 95°]", "Pb2 and Pb3": "3 Br at 3.04 Å and 3 At at 3.30 Å [PbBr₃At₃ octahedron, angles 85 to 95°]", "At1 and At2": "3 Pb at 3.30 Å", "Br1, Br2, Br3, Br4, Br5 and Br6": "3 Pb at 3.04 to 3.05 Å"}, "lowest_mixture_of_other_formulas": [{"formula": "PbBr2", "space_group": "Pnma", "share_of_atoms": 0.75, "formation_energy_eV_per_atom": -1.055, "structure_is_from": "the Materials Project"}, {"formula": "PbAt2", "space_group": "R-3m", "share_of_atoms": 0.25, "formation_energy_eV_per_atom": -0.57, "structure_is_by_analogy": true}], "energy_above_that_mixture_meV_per_atom": 34}, "notes_on_the_results": {"notes": ["DFT reaches this structure both by itself and after a learned potential has taken the relaxation's first steps. No distortion of lower symmetry was looked for, except any that an order of spins or orbitals brings, so the crystal may be unstable against one.", "Through their 6 Br, Pb1 and Pb4 each share edges with 6 Pb. Through their 3 Br, Pb2 and Pb3 each share corners with 6 Pb (Pb–Br–Pb 95°). That count leaves out At.", "The strongest bonds, judged by their lengths, form layers, and the shortest contact between those is Br–Br at 3.85 Å.", "The formation energy is relative to fcc Pb, solid At₂ (a calculated form, as the solid has never been made) and solid Br₂.", "No moments survive from a start with parallel spins.", "The band gap is indirect, from a point near k = (0.07, 0.04, 0.43) to Γ. At their nearest, the two edges' k-points lie 0.19 Å⁻¹ apart. The least direct gap lies at a point near k = (0.01, 0.01, 0.01). Here k is in the reciprocal axes of the conventional cell."]}, "run_times": {"relaxation_and_ground_state": ["The learned potential PET-MAD, first guess at the structure, which DFT may not use (12 atoms): 16 s on 4 vCPUs (AMD EPYC).", "r²SCAN+rVV10 single point, 3 runs (12 atoms, 25 k-points): from 49 s to 2.0 min (spin-polarised) on 4 vCPUs, summing to 3.8 min.", "r²SCAN+rVV10 relaxation, 3 runs (12 atoms, 25 k-points): from 3.1 min (6 steps) to 8.9 min (17 steps) on 4 vCPUs (Intel Xeon), summing to 16 min.", "r²SCAN+rVV10 relaxation (12 atoms, 144 k-points, 2 steps): 48 s on 16 vCPUs (Intel Xeon).", "r²SCAN+rVV10 single point with band energies, 2 runs (12 atoms, 25 k-points): 30 s (bands at 27 k-points) and 44 s (bands at 45 k-points) on 16 vCPUs (Intel Xeon).", "r²SCAN+rVV10 single point with band energies, 3 runs (12 atoms, 25 k-points): from 65 s (bands at 17 k-points) to 71 s (bands at 15 k-points) on 4 vCPUs (Intel Xeon), summing to 3.4 min.", "r²SCAN+rVV10+SOC single point with band energies, 2 runs (12 atoms, 25 k-points): 1.9 min (bands at 12 k-points) and 3.9 min (with a search for the band edges over many further k-points) on 16 vCPUs (Intel Xeon).", "Together these used 3.6 vCPU-hours."]}}